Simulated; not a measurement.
{"material": "amorphous SiO₂/largely crystalline HfO₂ with an oxide layer of 75% Nb and 25% Ba", "family": "dipole layers between amorphous silica and largely crystalline hafnia", "design": {"dopant": "Nb", "codopant": "Ba", "share": 25}, "added_cations_1e14_per_cm2": {"Ba": 1.81, "Nb": 5.44}, "method": "Learned potentials made this structure. NEP89 quenched the two films, and PET-MAD relaxed them, and then, with every mass set to 25 u, melted the middle of the stack at 5000 K, held it at 3200 K for 4.5 ps, cooled it to 1400 K in 9 ps and then to 100 K, and relaxed it. r²SCAN at 500 eV (PAW, Γ point, dipole correction) then relaxed it for up to 12 steps, towards 0.12 eV/Å. Atoms tagged 0 stayed where the potentials put them, and those tagged 2 moved as one body. The undoped stacks' and crystalline oxides' values were calculated beforehand in the DFT code, with the same PAW files. A threshold shift is the vacuum step of a blank, which is the same stack with a layer of HfO₂, less this stack's.", "check_against_measurements": "This method missed its check: for six elements, differences between mean shifts were 0.32 V off, where 0.25 was allowed and predicting no change gives 0.44. That supports a large change's direction, and not its size. The other quantities are unchecked. No measured shift was compared for Ba. No measured shift was compared for Nb.", "limits": "There is no silicon channel, gate metal or fixed charge, and the layer was put at the interface by hand. The potentials have no explicit long-range electrostatics. PET-MAD's energies favour large dipoles more than r²SCAN's do, so it probably exaggerates differences between layers. The slab's free faces can set its gap. The melt's height is fixed by an assumed volume for each oxide, which the added thickness mostly repeats.", "note": "This is one small glass. Its step scatters from glass to glass by 0.6 to 1.2 V, depending on the layer, so only the mean of many is a prediction. A state's shares are as the DFT code divides it among the atoms, and another division would give other shares.", "zero_of_the_shifts": "The blank only adds HfO₂ to HfO₂, which should shift nothing, yet its vacuum step lies 0.26 ± 0.05 V from that of the stack with no layer, for an unknown cause. So the zero of these shifts is unsure by about that much, and those from the blank were mostly more negative than the measured ones.", "threshold_shift_of_all_cells_V": {"mean": -0.672, "standard_error": 0.066, "cells": 127, "mean_from_the_stack_with_no_layer": -0.406}, "r2SCAN": {"vacuum_step_hafnia_less_silica_eV": 0.442, "slab_gap_eV": 3.348, "highest_filled_state_shares": {"O": 0.95, "Si": 0.0, "Hf": 0.04, "Ba": 0.0, "Nb": 0.0}, "lowest_empty_state_shares": {"O": 0.32, "Si": 0.01, "Hf": 0.02, "Ba": 0.01, "Nb": 0.64}, "threshold_shift_V": -1.78, "largest_force_left_eV_per_angstrom": 0.099, "dopants": {"Ba": {"effective_coordination_number": 6.37, "oxygen_bond_angstrom": 2.775, "share_of_its_oxygens_on_Si": 0.21, "share_of_its_oxygens_on_Hf": 0.57}, "Nb": {"effective_coordination_number": 4.66, "oxygen_bond_angstrom": 1.923, "share_of_its_oxygens_on_Si": 0.23, "share_of_its_oxygens_on_Hf": 0.54}}, "Si_O_Si_bridges": 43, "oxygens_on_one_Si": 9, "O_O_bonds": 0}, "structure_from_the_learned_potentials": {"cell_angstrom": [10.5, 10.5, 30.0], "elements": "O Si O O O O Si O O O Si O O O Si O O Si O Si O Si O O O Si O Si Si O Si Si O O O O Si O O O O O Si O O O O O Si Si Si Si O O O O O O O O Si O O Si Si Si O O Si O Si O Hf O O O Hf Hf Hf O O O Hf Hf O O O Hf Hf O O Hf O O O O Hf O O Hf Hf Hf O O O O O O Hf O Hf O O O O O Hf O Hf Hf O Hf O Hf O O O O O O Hf O Hf O O O O O Hf Hf O O O O Ba O O O Nb O O O O O O Nb O O O Nb O Ba O Nb O O Nb O Nb", "tags": "1010111101100101101110101000101111011100001000010010101001000001011011002222222111221221121211111221122211222111212121212121212122112212121112111111111111111111111111111", "positions_angstrom": [[3.169, 2.992, 15.81], [9.276, 6.598, 8.896], [2.504, 7.664, 10.545], [2.996, 5.014, 5.179], [7.244, 1.53, 11.417], [6.65, 7.434, 11.511], [10.445, 2.965, 12.99], [6.599, 9.709, 12.868], [1.563, 6.036, 6.91], [8.492, 6.105, 10.245], [2.304, 1.968, 12.042], [9.256, 2.443, 7.464], [2.486, 1.594, 8.904], [5.096, 9.25, 17.254], [8.118, 1.306, 7.353], [0.994, 10.241, 14.854], [3.799, 6.816, 12.665], [5.619, 5.34, 8.45], [2.79, 0.632, 11.281], [3.499, 0.67, 9.841], [5.318, 3.607, 14.031], [3.418, 9.474, 7.433], [10.208, 7.76, 14.525], [8.483, 7.932, 8.378], [2.184, 8.841, 12.9], [4.455, 5.193, 5.882], [5.246, 6.572, 5.52], [1.819, 4.564, 6.247], [3.239, 8.149, 11.941], [4.248, 5.209, 7.54], [3.73, 3.466, 14.372], [0.855, 3.91, 10.378], [9.668, 3.902, 16.28], [10.179, 3.593, 11.473], [0.328, 7.123, 8.843], [5.655, 6.16, 14.343], [6.116, 8.934, 11.536], [1.054, 5.505, 10.541], [0.644, 3.569, 8.751], [4.739, 2.2, 7.596], [10.146, 8.079, 6.469], [4.772, 8.794, 6.858], [7.032, 5.958, 11.025], [6.522, 4.073, 7.931], [7.016, 1.912, 6.319], [3.622, 9.763, 9.036], [6.17, 6.789, 7.978], [6.662, 9.75, 10.242], [5.922, 2.996, 6.84], [5.887, 7.631, 6.605], [6.548, 0.87, 10.104], [8.675, 8.676, 6.952], [3.29, 2.456, 13.196], [8.685, 10.321, 7.001], [2.182, 3.192, 10.956], [0.257, 4.085, 6.144], [2.465, 3.141, 6.768], [0.71, 3.799, 14.136], [2.119, 8.528, 7.287], [7.323, 1.287, 8.768], [10.026, 3.853, 7.597], [3.101, 0.407, 6.7], [5.366, 3.873, 5.58], [4.033, 6.409, 14.205], [0.922, 7.451, 7.349], [6.407, 4.792, 13.842], [7.031, 5.0, 12.343], [9.201, 5.213, 7.998], [1.018, 7.089, 10.67], [5.835, 5.375, 10.052], [3.167, 1.871, 7.448], [7.318, 8.254, 6.115], [9.644, 2.441, 23.291], [8.289, 9.445, 24.752], [3.038, 5.941, 24.761], [8.289, 5.94, 24.753], [9.657, 5.94, 23.284], [6.987, 4.188, 24.39], [9.657, 9.442, 23.283], [9.21, 7.52, 19.078], [1.24, 0.525, 19.099], [9.575, 4.154, 19.19], [1.742, 7.691, 24.391], [6.994, 7.692, 24.383], [6.792, 4.725, 18.763], [8.23, 0.705, 22.801], [5.839, 2.443, 24.819], [0.069, 2.361, 19.337], [7.927, 7.643, 20.699], [2.981, 4.183, 22.81], [1.641, 5.717, 20.646], [1.734, 0.693, 24.398], [4.064, 4.488, 19.084], [3.882, 7.849, 19.132], [6.819, 5.894, 20.921], [4.181, 6.03, 21.107], [5.373, 9.443, 19.482], [0.586, 2.441, 24.821], [5.51, 4.189, 23.006], [0.961, 0.279, 16.732], [3.04, 4.169, 20.751], [4.404, 5.941, 23.289], [0.261, 4.189, 23.008], [5.849, 5.946, 24.811], [7.469, 2.145, 17.028], [9.435, 2.396, 21.142], [2.993, 7.693, 22.807], [5.508, 0.695, 23.007], [4.392, 2.442, 23.298], [4.062, 0.495, 19.171], [2.792, 0.703, 20.642], [1.241, 7.729, 19.22], [5.85, 9.44, 24.813], [9.009, 2.458, 13.554], [5.519, 7.693, 22.995], [3.186, 5.03, 14.408], [6.987, 0.694, 24.39], [6.494, 7.675, 19.185], [4.404, 9.443, 23.291], [0.112, 9.349, 19.544], [3.03, 2.444, 24.779], [2.665, 7.683, 20.735], [8.231, 4.182, 22.802], [7.997, 4.216, 20.602], [0.597, 5.945, 24.815], [1.681, 2.674, 20.407], [3.038, 9.444, 24.763], [4.04, 2.414, 21.21], [0.26, 0.696, 23.008], [2.979, 0.705, 22.812], [1.224, 3.947, 16.178], [1.018, 2.327, 17.347], [1.736, 4.188, 24.397], [8.281, 2.443, 24.77], [9.348, 9.389, 21.102], [0.271, 7.692, 22.998], [9.526, 1.17, 16.051], [8.244, 7.693, 22.797], [7.854, 0.799, 20.695], [0.149, 5.985, 19.303], [1.615, 9.452, 21.001], [0.596, 9.438, 24.814], [2.342, 9.314, 17.095], [4.122, 9.405, 21.176], [7.678, 6.872, 16.631], [6.859, 0.236, 18.751], [4.512, 9.022, 11.513], [10.017, 9.654, 17.515], [3.766, 8.099, 17.118], [0.034, 7.883, 11.577], [0.845, 1.644, 12.637], [3.576, 7.491, 15.284], [6.909, 2.517, 20.52], [7.611, 9.426, 16.329], [1.1, 5.319, 17.588], [0.334, 9.04, 13.537], [4.983, 1.287, 10.074], [7.063, 1.394, 14.59], [9.39, 5.955, 21.12], [8.43, 2.791, 15.551], [9.218, 0.821, 19.159], [5.125, 2.454, 17.971], [6.818, 9.507, 20.958], [7.762, 0.707, 13.084], [7.543, 4.478, 14.932], [5.041, 6.406, 17.43], [5.43, 5.898, 19.257], [9.305, 10.168, 13.066], [8.248, 0.234, 17.307]]}, "structure_after_r2SCAN": {"cell_angstrom": [10.5, 10.5, 30.0], "elements": "O Si O O O O Si O O O Si O O O Si O O Si O Si O Si O O O Si O Si Si O Si Si O O O O Si O O O O O Si O O O O O Si Si Si Si O O O O O O O O Si O O Si Si Si O O Si O Si O Hf O O O Hf Hf Hf O O O Hf Hf O O O Hf Hf O O Hf O O O O Hf O O Hf Hf Hf O O O O O O Hf O Hf O O O O O Hf O Hf Hf O Hf O Hf O O O O O O Hf O Hf O O O O O Hf Hf O O O O Ba O O O Nb O O O O O O Nb O O O Nb O Ba O Nb O O Nb O Nb", "tags": "1010111101100101101110101000101111011100001000010010101001000001011011002222222111221221121211111221122211222111212121212121212122112212121112111111111111111111111111111", "positions_angstrom": [[3.324, 2.889, 15.72], [9.276, 6.598, 8.896], [2.538, 7.583, 10.426], [2.996, 5.014, 5.179], [7.268, 1.466, 11.424], [6.704, 7.389, 11.52], [10.433, 2.877, 12.919], [6.565, 9.662, 12.837], [1.563, 6.036, 6.91], [8.507, 6.084, 10.226], [2.287, 1.879, 12.017], [9.256, 2.443, 7.464], [2.486, 1.594, 8.904], [5.268, 9.044, 17.048], [8.118, 1.306, 7.353], [1.09, 10.108, 14.707], [3.88, 6.672, 12.492], [5.619, 5.34, 8.45], [2.772, 0.553, 11.243], [3.512, 0.661, 9.836], [5.414, 3.435, 13.843], [3.418, 9.474, 7.433], [10.238, 7.627, 14.411], [8.483, 7.932, 8.378], [2.215, 8.66, 12.8], [4.455, 5.193, 5.882], [5.246, 6.572, 5.52], [1.819, 4.564, 6.247], [3.288, 8.023, 11.834], [4.248, 5.209, 7.54], [3.842, 3.32, 14.258], [0.866, 3.873, 10.377], [9.783, 3.848, 16.213], [10.164, 3.532, 11.417], [0.328, 7.123, 8.843], [5.719, 5.999, 14.197], [6.137, 8.882, 11.498], [1.064, 5.465, 10.529], [0.644, 3.569, 8.751], [4.739, 2.2, 7.596], [10.146, 8.079, 6.469], [4.772, 8.794, 6.858], [7.06, 5.917, 11.011], [6.522, 4.073, 7.931], [7.016, 1.912, 6.319], [3.622, 9.763, 9.036], [6.17, 6.789, 7.978], [6.675, 9.708, 10.202], [5.922, 2.996, 6.84], [5.887, 7.631, 6.605], [6.567, 0.834, 10.114], [8.675, 8.676, 6.952], [3.318, 2.27, 13.158], [8.685, 10.321, 7.001], [2.184, 3.144, 10.967], [0.257, 4.085, 6.144], [2.465, 3.141, 6.768], [0.747, 3.691, 14.034], [2.119, 8.528, 7.287], [7.323, 1.287, 8.768], [10.026, 3.853, 7.597], [3.101, 0.407, 6.7], [5.366, 3.873, 5.58], [4.107, 6.251, 14.034], [0.922, 7.451, 7.349], [6.496, 4.638, 13.747], [7.138, 4.895, 12.263], [9.201, 5.213, 7.998], [1.046, 7.05, 10.608], [5.833, 5.372, 10.046], [3.167, 1.871, 7.448], [7.318, 8.254, 6.115], [9.771, 2.234, 23.099], [8.416, 9.238, 24.56], [3.166, 5.734, 24.569], [8.416, 5.734, 24.561], [9.784, 5.733, 23.092], [7.115, 3.981, 24.198], [9.784, 9.235, 23.091], [9.342, 7.333, 18.894], [1.39, 0.338, 18.904], [9.729, 3.959, 19.027], [1.869, 7.484, 24.199], [7.121, 7.484, 24.191], [6.926, 4.52, 18.572], [8.358, 0.498, 22.609], [5.966, 2.236, 24.627], [0.198, 2.165, 19.182], [8.055, 7.441, 20.517], [3.108, 3.976, 22.618], [1.785, 5.515, 20.463], [1.861, 0.486, 24.206], [4.198, 4.275, 18.879], [4.011, 7.673, 18.936], [6.949, 5.682, 20.728], [4.331, 5.828, 20.896], [5.514, 9.236, 19.302], [0.714, 2.234, 24.629], [5.637, 3.982, 22.814], [1.128, 0.122, 16.603], [3.18, 3.966, 20.562], [4.532, 5.734, 23.097], [0.388, 3.982, 22.816], [5.976, 5.739, 24.619], [7.685, 2.042, 17.025], [9.571, 2.182, 20.954], [3.12, 7.486, 22.615], [5.636, 0.488, 22.815], [4.52, 2.236, 23.106], [4.212, 0.287, 18.989], [2.937, 0.51, 20.451], [1.377, 7.534, 19.046], [5.977, 9.233, 24.621], [9.002, 2.38, 13.484], [5.647, 7.486, 22.803], [3.275, 4.863, 14.204], [7.114, 0.487, 24.198], [6.626, 7.467, 19.002], [4.531, 9.236, 23.099], [0.25, 9.154, 19.368], [3.157, 2.237, 24.587], [2.802, 7.493, 20.548], [8.358, 3.975, 22.61], [8.13, 4.01, 20.415], [0.724, 5.738, 24.623], [1.822, 2.479, 20.218], [3.165, 9.237, 24.571], [4.18, 2.214, 21.006], [0.388, 0.488, 22.816], [3.107, 0.498, 22.62], [1.354, 3.812, 16.066], [1.144, 2.187, 17.195], [1.863, 3.981, 24.205], [8.408, 2.236, 24.578], [9.475, 9.186, 20.915], [0.398, 7.485, 22.806], [9.673, 1.076, 15.901], [8.371, 7.486, 22.605], [7.994, 0.584, 20.52], [0.282, 5.804, 19.157], [1.743, 9.264, 20.807], [0.724, 9.232, 24.622], [2.516, 9.186, 16.916], [4.251, 9.187, 20.983], [7.835, 6.745, 16.488], [7.016, 0.017, 18.565], [4.534, 8.932, 11.42], [10.173, 9.48, 17.314], [3.914, 7.923, 16.94], [0.036, 7.868, 11.46], [0.812, 1.546, 12.551], [3.647, 7.325, 15.107], [7.057, 2.308, 20.326], [7.773, 9.298, 16.137], [1.284, 5.164, 17.452], [0.363, 8.922, 13.444], [4.998, 1.263, 10.076], [7.129, 1.255, 14.641], [9.518, 5.761, 20.931], [8.572, 2.696, 15.526], [9.377, 0.589, 18.99], [5.278, 2.238, 17.806], [6.942, 9.302, 20.779], [7.78, 0.613, 13.097], [7.596, 4.344, 14.872], [5.16, 6.225, 17.241], [5.558, 5.683, 19.07], [9.309, 10.062, 13.023], [8.414, 0.073, 17.148]]}, "run_times": ["melt and quench of 2 cells with the learned potential PET-MAD, 64 runs (169 atoms): 2,236 to 5,344 s each on 4 vCPUs (AMD EPYC, Intel Xeon).", "r²SCAN relaxation, 127 runs (169 atoms): 127 to 1,087 s each on 16 vCPUs (AMD EPYC, Intel Xeon).", "HSE06 single point, 4 runs (169 atoms): 777 to 958 s each on 16 vCPUs (Intel Xeon)."]}